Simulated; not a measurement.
{"property": "XPS core-level shifts at a defect", "host": "β-Ga₂O₃", "formula": "Ga2O3", "space_group": "C2/m", "defect": "a vacancy of Ga next to a vacancy of O", "symbol": "v_Ga–v_O(-1)", "charge": -1, "series": ["Core-level shifts of the host's atoms around native defects in β-Ga₂O₃"], "method": "Every value is calculated by DFT, and not measured, in the plane-wave PAW program VASP 6.6.1. The cell has 170 sites, on a lattice from r²SCAN in our DFT code, with one mean-value k-point, a cutoff of 410 eV, a finer grid for the density than usual and the PAW files Ga_d_GW and O. The start is the lowest state of this charge in an earlier search of many sites, shapes and spins, in r²SCAN and HSE06. Its relaxation is in the meta-GGA r²SCAN, as a closed shell. That state's bonds, charges and core levels are used to choose at most three atoms, within 5.5 Å of the defect. On that structure, r²SCAN, the screened hybrid HSE06 and the GGA PBEsol give each one's binding energy as the difference of two total energies (ΔSCF), without and with a whole core hole. Its electron leaves the cell, the valence electrons relax, and the atoms and the other core electrons are held. The hole has no spin, and there is no spin–orbit coupling. Such an energy holds a constant of the PAW file, so only its shift is given, from a reference in the same supercell. Our own code aligns each cell with the perfect one by its far atoms' core levels, and takes out the potential of a charged defect's images, as Kumagai and Oba's point charges (Phys. Rev. B 89, 195205) in the crystal's calculated static permittivity. Bader charges are from critic2, with the smooth valence density summed in the whole density's basins, so they can differ from all-electron ones. The warm-ups start from neutral atoms' density, which in a charged cell draws a harmless warning from VASP's mixer (BRMIX).", "definitions": "A positive shift is to a higher binding energy. It's that between two peaks of one sample, with one Fermi level, in the limit of few defects. A defect that moves the Fermi level also moves all the peaks together, which isn't counted. A charged defect's own potential is counted, with no screening by free carriers or by a nearby defect of the other sign. The initial-state part is from the Kohn–Sham core level in the ground state, and the screening part is the rest, which is negative where the electrons screen the hole better than at the reference. The final state is the one that an SCF with a closed shell reached, and there are no satellites, widths or intensities. Few atoms lie beside a dilute defect, so a shift doesn't show that its peak could be seen. A small v is a vacancy.", "lab_check": "This method missed its lab check, whose mark was a mean miss of 25%. On 36 shifts of a host's atom with one or two known bonds changed, r²SCAN's mean miss was 0.63 eV, or 56% of the measured shifts' mean size (59% in HSE06 and 52% in PBEsol). Of the 34 that were measured at 0.3 eV or more, it gave 33 the right sign and 1 almost no shift, but it gave the smaller shift of Si–H in silicon the wrong sign. All are lines of O, C, Si, Ge or As, so no metal's line was checked, and none was measured at a lone defect in a bulk crystal. They are of the same bond at a surface, at an interface or in a film, where its strain, screening and charge differ. Our shift was too large in 13 of the 14 where our defect was charged (mostly O–H), and too small in 15 of the 22 where it was neutral. On 6 shifts between two forms of a guest, mostly in heavily doped or implanted samples, r²SCAN's mean miss was 2.55 eV (89%), with every sign right. Most of that miss is from two shifts in SiO₂ between forms of opposite charge, which it made about 2.5 times too large.", "known_error": "In our tests in r²SCAN, a cell about twice as large moved 35 shifts at 16 charged defects by a mean 0.02 eV (1.5% of their mean size) and at most 0.08, and 12 shifts at 6 neutral ones by a mean 0.04 eV (6%) and at most 0.15, at a deep defect in silicon. A cutoff of 600 eV with harder PAW files for the light elements moved 20 shifts by a mean 0.01 eV (0.7%). Like atoms' core levels in the perfect cells differ by up to 0.04 eV, and mostly by under 0.01, so a shift of under 0.1 eV means little. Searching 61 defects again, with three times the random moves, found a lower state at 7 of their 183 stable charges (4%).", "lines": [{"line": "Ga 2p", "atom": "Ga2", "which": "part of the defect itself, on no site of Ga's own or sharing one", "neighbours_in_r²SCAN": "6 O at 1.93 to 2.03 Å", "Bader_charge_in_r²SCAN_e": 2.0, "against": "the mean line of Ga's sites in the perfect crystal", "shift_eV": {"r²SCAN": -0.61, "HSE06": -0.62, "PBEsol": -0.62}, "agreement_between_methods": "The three methods agree on the sign. They span 0.01 eV, or 2% of their mean size.", "parts_in_r²SCAN_eV": {"initial_state": -0.64, "screening": 0.03}, "alignment_and_images_included_in_r²SCAN_eV": -0.44, "reference_sites_in_r²SCAN": [{"share": 0.5, "neighbours": "4 O at 1.84 to 1.87 Å", "Bader_charge_e": 1.91, "shift_from_the_mean_eV": 0.04}, {"share": 0.5, "neighbours": "6 O at 1.94 to 2.08 Å", "Bader_charge_e": 2.0, "shift_from_the_mean_eV": -0.04}]}, {"line": "O 1s", "atom": "O13", "which": "the O whose bonds the defect changes most, or one of several such, which is on or near a site of its own, 2.0 Å from the nearest part of the defect", "neighbours_in_r²SCAN": "3 Ga at 1.89 to 1.94 Å", "Bader_charge_in_r²SCAN_e": -1.26, "against": "the line of O on the same kind of site in the perfect crystal", "shift_eV": {"r²SCAN": -1.65, "HSE06": -1.67, "PBEsol": -1.56}, "shift_from_the_mean_line_of_all_its_sites_eV": {"r²SCAN": -1.54, "HSE06": -1.57, "PBEsol": -1.45}, "agreement_between_methods": "The three methods agree on the sign. They span 0.11 eV, or 7% of their mean size.", "parts_in_r²SCAN_eV": {"initial_state": -1.72, "screening": 0.07}, "alignment_and_images_included_in_r²SCAN_eV": -0.39, "reference_sites_in_r²SCAN": [{"is_this_atom's": true, "share": 0.33, "neighbours": "4 Ga at 1.87 to 2.08 Å", "Bader_charge_e": -1.31, "shift_from_the_mean_eV": 0.1}, {"share": 0.33, "neighbours": "3 Ga at 1.84 to 1.94 Å", "Bader_charge_e": -1.3, "shift_from_the_mean_eV": 0.12}, {"share": 0.33, "neighbours": "3 Ga at 1.84 to 1.94 Å", "Bader_charge_e": -1.3, "shift_from_the_mean_eV": -0.22}]}, {"line": "Ga 2p", "atom": "Ga1", "which": "of the Ga at and around the defect, the one with the largest initial-state shift, which is part of the defect itself, on no site of Ga's own or sharing one", "neighbours_in_r²SCAN": "6 O at 1.88 to 2.19 Å", "Bader_charge_in_r²SCAN_e": 1.96, "against": "the mean line of Ga's sites in the perfect crystal", "shift_eV": {"r²SCAN": -0.91, "HSE06": -0.94, "PBEsol": -0.92}, "agreement_between_methods": "The three methods agree on the sign. They span 0.03 eV, or 3% of their mean size.", "parts_in_r²SCAN_eV": {"initial_state": -0.92, "screening": 0.01}, "alignment_and_images_included_in_r²SCAN_eV": -0.43, "reference_sites_in_r²SCAN": [{"share": 0.5, "neighbours": "4 O at 1.84 to 1.87 Å", "Bader_charge_e": 1.91, "shift_from_the_mean_eV": 0.04}, {"share": 0.5, "neighbours": "6 O at 1.94 to 2.08 Å", "Bader_charge_e": 2.0, "shift_from_the_mean_eV": -0.04}]}], "structure_in_r²SCAN": {"shape": "One Ga lies between the sites, with 6 O at 1.88 to 2.19 Å. One Ga lies between the sites, with 6 O at 1.93 to 2.03 Å. A 4-fold site of Ga is empty, 2.06 Å from the Ga and 1.86 Å from the Ga. A 4-fold site of Ga is empty, 4.69 Å from the Ga and 1.75 Å from the Ga. A 3-fold site of O is empty, 6.47 Å from the Ga and 3.57 Å from the Ga. A 4-fold site of Ga is empty, 1.57 Å from the Ga and 4.53 Å from the Ga. Those two atoms are 3.19 Å apart. The empty site of Ga is of kind 1 of 2, which has 4 O at 1.84 to 1.87 Å in the perfect crystal. The empty site of Ga is of kind 1 of 2, which has 4 O at 1.84 to 1.87 Å in the perfect crystal. The empty site of O is of kind 3 of 3, which has 3 Ga at 1.84 to 1.94 Å in the perfect crystal. The empty site of Ga is of kind 1 of 2, which has 4 O at 1.84 to 1.87 Å in the perfect crystal.", "largest_force_eV_per_Å": 0.03, "nearest_and_most_shifted_atoms": {"columns": "atom, x, y and z (Å from the defect's middle), Bader charge (e), and initial-state shift (eV; Ga 2p and O 1s) from its own site in the perfect crystal, or for one of the defect's own atoms from its reference", "rows": ["Ga1 -0.158 -0.012 2.441 +1.96 -0.92", "Ga2 0.667 0.013 -0.641 +2.00 -0.64", "O3 0.326 1.374 0.814 -1.31 -0.31", "O4 0.314 -1.364 0.800 -1.31 -0.32", "O5 -1.863 0.011 1.662 -1.29 -0.96", "O6 1.023 -1.419 -1.883 -1.30 -0.75", "O7 1.019 1.455 -1.878 -1.30 -0.75", "O8 1.724 -0.022 2.894 -1.28 -1.07", "O9 -0.314 -1.503 3.634 -1.29 -0.95", "O10 -0.307 1.500 3.635 -1.29 -0.84", "O11 -1.321 0.009 -0.874 -1.33 -1.03", "O12 2.680 0.002 -0.374 -1.32 -1.03", "O13 -2.817 0.004 4.808 -1.26 -1.72", "Ga14 -0.035 -1.671 -5.357 +1.94 +0.54", "Ga15 -0.048 1.702 -5.374 +1.94 +0.52", "O16 0.097 0.012 -6.461 -1.30 +0.49"]}, "primitive_cell_Å": ["0.0000 3.0398 0.0000", "-1.3888 0.0000 5.6410", "6.1283 -1.5199 0.0022"], "supercell_matrix": [[-2, -2, -1], [-4, 1, 0], [1, -1, -2]], "nearest_image_Å": 12.6}, "run_times": ["r²SCAN relaxation in VASP, with core levels and a triplet's single point (168 atoms): 1,866 s on 16 vCPUs (AMD EPYC).", "r²SCAN relaxation of the perfect cell in VASP, with core levels (170 atoms): 1,010 s on 16 vCPUs (AMD EPYC).", "r²SCAN single point in VASP, and its Bader charges in critic2, 2 runs (168 to 170 atoms): 598 to 614 s each on 16 vCPUs (AMD EPYC).", "r²SCAN single points without a core hole and with each, in VASP, from a semilocal warm-up, 3 runs (168 to 170 atoms): 1,488 to 2,180 s each on 16 vCPUs (AMD EPYC, Intel Xeon).", "HSE06 single point without a core hole, in VASP, from a semilocal warm-up, 2 runs (168 to 170 atoms): 2,408 to 2,631 s each on 16 vCPUs (AMD EPYC).", "HSE06 single point with a core hole, in VASP, from a semilocal warm-up, 8 runs (168 to 170 atoms): 2,048 to 2,712 s each on 16 vCPUs (AMD EPYC, Intel Xeon).", "PBEsol single points without a core hole and with each, in VASP, from a semilocal warm-up, 3 runs (168 to 170 atoms): 679 to 1,370 s each on 16 vCPUs (AMD EPYC).", "PBEsol single point without a core hole, in VASP, from a semilocal warm-up (170 atoms): 371 s on 16 vCPUs (AMD EPYC)."]}